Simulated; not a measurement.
{"formula": "Y2MnPt3Ge4", "space_group": "P-4m2", "property": "magnetic ground state among collinear orders", "method": {"name": "r²SCAN", "program": "dft", "known_error": "On metals of V to Ni other than oxides and halides in our tests, it told rightly whether a magnet has a net moment or is an antiferromagnet in 82 of 96, made strong magnets' net moments 14% too large on average, and gave moments to 13 of 22 that have no magnetic order. Its competing phases and elements may have used any of our builds. Put on one zero, their energies agreed within 0.13 meV per atom in nine of ten, but about one magnetic run in fifty ended in another state."}, "notes": ["The moments are spins alone, and a site's is that within a sphere whose radius is about 0.4 of its atom's shortest bond.", "A label such as Ge3 counts that element's sites, in the structure's order.", "The values with spin–orbit coupling rest on a further run, with no atom moved and the spins started along c. All the others leave it out.", "Plain r²SCAN's moments in the antiferromagnetic metals that we tested were about right where the measured ones are large, but 1 to 2 μB too high where those are about 2 μB or less. Plain r²SCAN also gives moments, small or large, to many metals that have no magnetic order."], "caution": "Some of these results are doubtful; see the notes after them.", "structure": {"cell": {"a": 4.077, "c": 10.997}, "sites": [["Y", "2g", 0, 0.5, 0.2432], ["Mn", "1a", 0, 0, 0], ["Pt", "1b", 0.5, 0.5, 0], ["Pt", "2g", 0, 0.5, 0.6368], ["Ge", "1c", 0.5, 0.5, 0.5], ["Ge", "1d", 0, 0, 0.5], ["Ge", "2g", 0, 0.5, 0.8589]], "relaxed_in": "r²SCAN", "starting_structure": "a calculated one from the Alexandria database"}, "values": {"magnetic_order": "antiferromagnetic", "kind_of_order_is_decided_in_this_method": true, "net_moment_μB_per_formula_unit": 0.0, "site_moments_μB": {"Mn": [3.72, -3.72], "Ge3": [0.05, -0.05, 0.0]}, "with_spin_orbit": {"sizes_of_spin_moments_μB": {"Mn": 3.72}}, "without_it_on_the_same_k_points": {"sizes_of_spin_moments_μB": {"Mn": 3.73}}, "list_of_orders": [{"order": "the ground state's order (spins opposed in half of the Mn–Mn pairs at 4.14 Å and all at 10.75 Å)", "energy_meV_per_magnetic_atom": -73}, {"order": "spins opposed in half of the Mn–Mn pairs at 4.14 Å and half at 10.75 Å", "energy_meV_per_magnetic_atom": -69}, {"order": "spins opposed in half of the Mn–Mn pairs at 4.14 Å and none at 10.75 Å", "energy_meV_per_magnetic_atom": -67}, {"order": "spins opposed in none of the Mn–Mn pairs at 4.14 Å and all at 10.75 Å", "energy_meV_per_magnetic_atom": -0.6}, {"order": "parallel spins", "energy_meV_per_magnetic_atom": 0}, {"order": "spins opposed in all of the Mn–Mn pairs at 4.14 Å and none at 10.75 Å", "energy_meV_per_magnetic_atom": 76}]}, "ground_state": {"method": "r²SCAN", "program": "dft", "energy_above_hull_meV_per_atom": 8}, "notes_on_the_results": {"notes": ["By their coarse meshes of k-points, the list's energies can be several meV off.", "Spins are opposed in half of the Mn–Mn pairs at 4.08 Å and in all at 5.77 Å. The spins form alternating (101) layers, 3.8 Å apart.", "This is the lowest state found from seven collinear starts. The list's distances and energies, per Mn, are from rougher runs with fewer k-points, on the structure relaxed from parallel spins. With the two compared states relaxed and with the full k-points, this state lies 104 meV per Mn below parallel spins. The list leaves out further states, from +79 up.", "In its magnetic order, a distortion shifts atoms by up to 0.01 Å, which is averaged out in the structure that is given."]}}